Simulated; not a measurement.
{"formula": "Sb2Se3", "space_group": "Pnma", "property": "the optical frequencies, with the atoms that move in each", "method": {"name": "lattice dynamics at Γ, starting from the crystal as relaxed in rVV10", "program": "VASP 6.6.1", "run_in": "rVV10", "as_run": ["VASP calculated the vibrations at Γ from displacements in rVV10, for the relaxed crystal."], "in_general": "The harmonic frequencies at the zone centre of the primitive cell are calculated in the ground state's own method and magnetic order, for a metal or an insulator. They leave out the longitudinal shift, anharmonicity and the rest of the zone, so they can't show that a crystal is stable. Against 15 or more crystals' measurements, r²SCAN's and HSE06's highest frequency was typically 2 or 3% off, more if soft. Our DFT code gives the force constants, or VASP the forces on displaced atoms, from which our own scripts take them. The scripts impose the crystal's symmetry and the acoustic sum rule, and find the modes."}, "notes": ["VASP calculated the vibrations at Γ from displacements in rVV10, for the relaxed crystal."], "caution": "Some of these results are doubtful; see the notes after them.", "values": {"lowest_optical_vibration_at_Γ_in_cm⁻¹": 12, "highest_vibration_at_Γ_without_the_longitudinal_shift_in_cm⁻¹": 205}, "structure": {"cell": {"a": 12.128, "b": 4.09, "c": 11.698}, "sites": [["Sb", "4c", 0.0267, 0.25, 0.1693], ["Sb", "4c", 0.3539, 0.25, 0.9585], ["Se", "4c", 0.0553, 0.25, 0.6325], ["Se", "4c", 0.214, 0.25, 0.3038], ["Se", "4c", 0.3713, 0.25, 0.5522]], "relaxed_in": "rVV10", "starting_structure": "a measured one from the Crystallography Open Database"}, "notes_on_the_results": {"notes": ["Optical vibrations at Γ in cm⁻¹, each with the element that has the largest share of its kinetic energy: 12 (54% Sb), 27 (66% Sb), 38 (72% Sb), 38 (55% Sb), 41 (79% Sb), 41 (87% Sb), 43 (84% Sb), 49 (79% Sb), 49 (53% Sb), 49 (78% Sb), 52 (76% Sb), 53 (78% Sb), 53 (52% Se), 55 (64% Sb), 57 (50% Sb), 58 (53% Se), 68 (53% Sb), 73 (54% Sb), 74 (59% Se), 78 (58% Sb), 80 (63% Se), 85 (54% Se), 86 (68% Se), 91 (71% Se), 93 (66% Se), 97 (97% Se), 98 (66% Se), 101 (97% Se), 103 (55% Se), 108 (92% Se), 109 (91% Se), 115 (96% Se), 116 (97% Se), 119 (83% Se), 121 (86% Se), 122 (88% Se), 123 (88% Se), 131 (74% Se), 133 (74% Se), 135 (79% Se), 135 (82% Se), 142 (90% Se), 147 (90% Se), 159 (73% Se), 159 (73% Se), 163 (76% Se), 165 (74% Se), 166 (51% Se), 168 (53% Se), 173 (68% Se), 181 (63% Se), 185 (62% Se), 187 (64% Se), 192 (56% Se), 192 (56% Se), 199 (55% Se), 205 (58% Se). In a polar crystal these are the transverse frequencies.", "The lowest frequency is too near zero to tell whether the crystal would distort, since for such a vibration a real one under 20 cm⁻¹ can't be told from an imaginary one.", "Each element's frequency in cm⁻¹, if one of its atoms moved in every primitive cell, all in step, with the other atoms held, as a root mean square over sites and directions: Sb 103 and Se 123. The root mean square of all the frequencies at Γ, with the three acoustic ones as zero, is 116 cm⁻¹."], "on_the_method": {"caveats": ["The lowest frequency is too near zero to tell whether the crystal would distort, since for such a vibration a real one under 20 cm⁻¹ can't be told from an imaginary one."]}}, "run_times": {"this_calculation": ["VASP, rVV10 forces in one displaced cell for Γ phonons, 20 runs (20 atoms, 84 k-points): 7.5 to 15 min each on 16 vCPUs, summing to 3.5 h."]}}